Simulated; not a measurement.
{"formula": "CaLa14Mg", "space_group": "P4/mmm", "property": "orbital make-up of the electronic states", "method": {"name": "r²SCAN, with Löwdin's projections of the states", "program": "our DFT code", "known_error": "In our tests on 61 crystals, our DFT code and VASP agreed within 0.05 eV on a centre and 1 point on a share nine times in ten, but another choice of orbitals often changes a share by 10 to 60% of itself, and typically moves a centre by 0.1 eV, or by 0.3 for an early metal's d and 0.7 for a metal's p."}, "notes": ["Our DFT code projects the states on free atoms' orbitals, made orthogonal by Löwdin's method, and our own script averages over energy, so counts and shares are approximate."], "caution": "The crystal's structure or ground state is in some doubt; see the notes after the results.", "structure": {"cell": {"a": 7.505, "c": 10.752}, "sites": [["Ca", "1a", 0, 0, 0], ["La", "1b", 0, 0, 0.5], ["La", "1d", 0.5, 0.5, 0.5], ["La", "2e", 0, 0.5, 0.5], ["La", "2f", 0, 0.5, 0], ["La", "8r", 0.2556, 0.2556, 0.252], ["Mg", "1c", 0.5, 0.5, 0]], "relaxed_in": "r²SCAN", "starting_structure": "a calculated one from the Alexandria database"}, "values": {"filled_shells": null, "shares_at_the_fermi_level_percent": null}, "ground_state": {"method": "r²SCAN", "program": "our DFT code", "energy_above_hull_meV_per_atom": 17, "magnetic_order": "antiferromagnetic"}, "notes_on_the_results": {"notes": ["A run for this analysis departs from the ground state's: the energy differs by over 25 meV per atom and a moment differs by 0.72 μB. So one of the two isn't converged, or they are in different states. For that reason its figures, which follow, don't count as the crystal's values. Filled states per atom, of the shells that this analysis covers, with their centre, and in brackets their mean energies around the 10% and the 90% mark: La 5d, 2.4 electrons at −0.80 eV (−1.61 to −0.16); La 4f, 0.1 electrons at −0.50 eV (−1.22 to −0.08). Energies are from the Fermi level, and states are counted down to −12 eV, or −17 for La 5d. A shell may have gaps between its marks, and a little weight in a distant band can pull either one far out. The d shell of La is wide enough to take in part of its neighbours' states, so its count can be too high. The f shell of La is empty in the free atom, so what is counted in it is mixed in from other states, and depends much on the projection.", "A run for this analysis departs from the ground state's: the energy differs by over 25 meV per atom and a moment differs by 0.72 μB. So one of the two isn't converged, or they are in different states. For that reason its figures, which follow, don't count as the crystal's values. States at the Fermi level, per eV and per atom of each element: Ca 3d 0.314, La 5d 0.779 and La 4f 0.073. So the states there are 2% Ca 3d, 80% La 5d, 8% La 4f and 10% in other orbitals. The d shell of La is wide enough to take in part of its neighbours' states, so its share can be too high. The f shell of La is empty in the free atom, so its share depends much on the projection. All the states, of both spins, per eV and atom: 0.848 at the Fermi level. Below it they average 1.615 over 0.3 eV and 1.534 over 1.5 eV, and above it 1.455 and 1.734. Averaged over about 0.1 eV, the curve that gives those means has 1.473 at its own Fermi level, so the figures at the Fermi level depend much on how the states are smeared and sampled. Within 1.5 eV of the Fermi level, and averaged over about 0.1 eV, that density is highest (2.09) at +1.15 eV. It is lowest (1.19) at the lower end of that range.", "The remaining notes are on the crystal's structure and ground state.", "Only some starts reach its moments, and DFT often gives such a metal moments that the real one lacks, so this one's may not be real."]}, "run_times": {"this_property": ["Our DFT code, r²SCAN single point with density of states, 8 runs (32 atoms, 243-point k-mesh for the density of states, spin-polarised): from 6.2 min (75 k-points) to 16 min (147 k-points) on 16 vCPUs (AMD EPYC), summing to 71 min.", "Of these, the runs added for the analysis of the shells (methods run: r²SCAN) used 8.6 vCPU-hours.", "Of these, the runs added for the analysis of the Fermi level (methods run: r²SCAN) used 10 vCPU-hours.", "A calculation may also rest on runs that weren't added for it."]}}